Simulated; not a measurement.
{"formula": "C18H10Cl2O2", "space_group": "P-1", "property": "effective masses", "method": {"name": "r²SCAN+rVV10 without spin–orbit coupling or phonons, as the bare bands' conductivity masses, averaged over each edge's carriers at 300 K", "program": "The DFT code and BoltzTraP2 26.3.1"}, "notes": ["A carrier's mass is the harmonic mean over directions.", "The distance to the next band is the least at one k-point, among the states within 0.1 eV of the edge.", "A density-of-states mass gives the effective density of states at 300 K, and can lie under the conductivity mass where a band isn't parabolic.", "Coordinates of k are in the reciprocal axes of the conventional cell.", "The remaining notes are on the crystal's structure and ground state.", "In a crystal of molecules, the gap in r²SCAN+rVV10 was typically 35 to 45% narrower than by G₀W₀ in our tests."], "values": {"electron_mass_mₑ": 6.1, "electron_masses_by_direction_mₑ": {"at 6° from b": 2.5, "at 7° from the normal to the bc plane": 14, "at 7° from the normal to the ab plane": 46}, "electron_density_of_states_mass_mₑ": 5.5, "effective_density_of_conduction_states_at_300_K_per_cm3": 3.2e+20, "conduction_bottom_at": "zone-boundary point k = (0.5, 0.5, 0.5)", "distance_to_the_next_conduction_band_eV": 0.09, "hole_mass_mₑ": 5.4, "hole_masses_by_direction_mₑ": {"at 24° from the normal to the ac plane": 3.1, "at 4° from [011]": 5.3, "at 13° from the normal to the bc plane": 24}, "hole_density_of_states_mass_mₑ": 4.9, "effective_density_of_valence_states_at_300_K_per_cm3": 2.7e+20, "valence_top_at": "zone-boundary point k = (0.5, 0.5, 0.5)", "distance_to_the_next_valence_band_eV": 0.08}, "structure": {"cell": {"a": 6.848, "b": 8.07, "c": 13.775, "alpha": 78.2, "beta": 80.96, "gamma": 65.05}, "sites": [["C", "2i", 0.0587, 0.1891, 0.2732], ["C", "2i", 0.0357, 0.2096, 0.9876], ["C", "2i", 0.0917, 0.4671, 0.1509], ["C", "2i", 0.1227, 0.4443, 0.8752], ["C", "2i", 0.1758, 0.705, 0.0394], ["C", "2i", 0.1574, 0.2958, 0.2194], ["C", "2i", 0.1651, 0.2999, 0.6272], ["C", "2i", 0.1748, 0.1602, 0.58], ["C", "2i", 0.185, 0.2842, 0.9442], ["C", "2i", 0.2404, 0.5438, 0.108], ["C", "2i", 0.2294, 0.438, 0.5747], ["C", "2i", 0.2513, 0.0065, 0.4324], ["C", "2i", 0.2583, 0.0429, 0.3187], ["C", "2i", 0.2479, 0.1566, 0.4797], ["C", "2i", 0.3079, 0.4334, 0.476], ["C", "2i", 0.3195, 0.2925, 0.4281], ["C", "2i", 0.3735, 0.1749, 0.2625], ["C", "2i", 0.4262, 0.2817, 0.3269], ["H", "2i", 0.1063, 0.7993, 0.717], ["H", "2i", 0.1075, 0.3008, 0.705], ["H", "2i", 0.0841, 0.0861, 0.0431], ["H", "2i", 0.1226, 0.0539, 0.6196], ["H", "2i", 0.2923, 0.7624, 0.0057], ["H", "2i", 0.2381, 0.5033, 0.8415], ["H", "2i", 0.2233, 0.5471, 0.6113], ["H", "2i", 0.3501, 0.217, 0.9649], ["H", "2i", 0.4059, 0.4763, 0.128], ["H", "2i", 0.3612, 0.5385, 0.4349], ["O", "2i", 0.2374, 0.8678, 0.4808], ["O", "2i", 0.4581, 0.6367, 0.7075], ["Cl", "2i", 0.3411, 0.8293, 0.2723], ["Cl", "2i", 0.4021, 0.9232, 0.8228]], "relaxed_in": "r²SCAN+rVV10", "starting_structure": "a measured one from the Crystallography Open Database"}, "ground_state": {"method": "r²SCAN+rVV10", "program": "dft", "energy_above_hull_meV_per_atom": 294, "magnetic_order": "none"}, "notes_on_the_results": {"notes": ["The remaining notes are on the crystal's structure and ground state.", "Its volume ends 7% smaller than in the measured structure from which it began. The calculation leaves out thermal and zero-point expansion."], "on_the_method": {"known_error": "We have no test on crystals of molecules or on bands as narrow as its electrons' and holes', whose masses depend strongly on the functional, and whose real carriers often hop as small polarons."}}, "run_times": {"this_property": ["r²SCAN+rVV10 single point with band energies, 5 runs (64 atoms, 18 k-points): from 9 s (bands at 7 k-points) to 95 s (bands at 320 k-points) on 16 vCPUs, summing to 4.8 min.", "BoltzTraP2, band interpolation and Boltzmann transport (64 atoms, 4 bands, 302 irreducible k-points): 3 s on 4 vCPUs (Intel Xeon).", "Together these used 77 vCPU-minutes."]}}